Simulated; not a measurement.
{"formula": "Cd2AsBr", "space_group": "I-42d", "property": "effective masses", "method": {"name": "r²SCAN+rVV10 without spin–orbit coupling or phonons, as the bare bands' conductivity masses, averaged over each edge's carriers at 300 K", "program": "The DFT code and BoltzTraP2 26.3.1", "known_error": "In our tests against HSE06 with spin–orbit coupling, r²SCAN's mean masses were 8% off for the electrons of 12 semiconductors and 13% off for the holes of nine, which were mostly too light."}, "notes": ["The distance to the next band is the least at one k-point, among the states within 0.1 eV of the edge.", "Coordinates of k are in the reciprocal axes of the conventional cell."], "caution": "The crystal's structure or ground state is in some doubt; see the notes after the results.", "values": {"electron_mass_mₑ": 0.12, "electron_density_of_states_mass_mₑ": 0.11, "effective_density_of_conduction_states_at_300_K_per_cm3": 9.3e+17, "conduction_bottom_at": "Γ", "distance_to_the_next_conduction_band_eV": 2.07, "hole_mass_mₑ": 1.1, "hole_density_of_states_mass_mₑ": 3.3, "effective_density_of_valence_states_at_300_K_per_cm3": 1.5e+20, "valence_top_at": "near k = (0.31, 0.31, 0)", "distance_to_the_next_valence_band_eV": 0.0}, "structure": {"cell": {"a": 6.155, "c": 12.921}, "sites": [["Cd", "8d", 0.1991, 0.25, 0.125], ["As", "4a", 0, 0, 0], ["Br", "4b", 0, 0, 0.5]], "relaxed_in": "r²SCAN+rVV10", "starting_structure": "a calculated one from the Alexandria database"}, "ground_state": {"method": "r²SCAN+rVV10", "program": "dft", "energy_above_hull_meV_per_atom": 48, "magnetic_order": "none"}, "notes_on_the_results": {"notes": ["The remaining notes are on the crystal's structure and ground state.", "At its size, the gap in r²SCAN+rVV10 is typically 20 to 40% too narrow, by our tests, and can be under half the real one."]}, "run_times": {"this_property": ["r²SCAN+rVV10 single point with band energies, 3 runs (8 atoms, 5×5×5 k-mesh): from 19 s (bands at 1 k-point) to 44 s (bands at 43 k-points) on 4 vCPUs (Intel Xeon), summing to 95 s.", "r²SCAN+rVV10 single point with band energies, 4 runs (8 atoms, 5×5×5 k-mesh): from 19 s (bands at 320 k-points) to 32 s (bands at 154 k-points) on 16 vCPUs (Intel Xeon), summing to 99 s.", "BoltzTraP2, band interpolation and Boltzmann transport (8 atoms, 4 bands, 451 irreducible k-points): 9 s on 4 vCPUs (AMD EPYC).", "Together these used 33 vCPU-minutes."]}}